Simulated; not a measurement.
{"formula": "BaGd2Te4", "space_group": "Pnma", "property": "phonon spectrum", "method": {"name": "harmonic phonons by finite displacements in r²SCAN+rVV10", "program": "The DFT code for the forces and phonopy 4.13 for the interpolation, with our own scripts for the force constants and sums", "known_error": "In our tests of r²SCAN on magnetic insulators, mostly with a U, the highest optical frequency at Γ, without any longitudinal shift, was typically 1% from the measured one and at worst 35% (17 crystals), and the entropy, which lacks the spins' part, up to 22% too low (4)."}, "notes": ["The force constants are from frozen waves at 8 distinct wavevectors, on a superlattice that is at least 8 Å across.", "The LO–TO splitting is from Born charges and ε∞ found by perturbation theory with PBEsol, on the crystal as relaxed in PBEsol, so the longitudinal modes and the highest frequency are less sure than the rest.", "The optical frequencies at Γ are without the shift of the longitudinal modes.", "On a superlattice under 10 Å across the displacements may be off by 5% or more, since it has few of the long waves on which they rest.", "The sums over the modes are given whether or not the crystal survives to each temperature, and leave out anharmonicity, thermal expansion and the spins' part.", "An instability between the calculated wavevectors could be missed, as could a weak one to a uniform strain.", "The Debye temperature is that of a Debye spectrum with the same mean frequency, and can lie far from the usual one, which rests on the sound waves.", "The dispersion's lines are in the reciprocal axes of the conventional cell, and run from Γ up to the wave that doubles the primitive cell. A point with * is interpolated, which is least sure for the lowest branches, and can make a real mode imaginary. At ζ = 0 the longitudinal modes have their shift for that direction. On a superlattice under 10 Å across, a low mode with * can be off by half or more, as one was in our test of HfVGe.", "Wavevectors q are in the reciprocal axes of the conventional cell.", "The values leave out spin–orbit coupling.", "The remaining notes are on the crystal's structure and ground state.", "Without spin–orbit coupling, a narrow gap in r²SCAN+rVV10 of a compound of Sb, Te, Hg or Tl can be too wide as well as too narrow.", "With spin–orbit coupling a gap in r²SCAN+rVV10 is usually too narrow, so it needn't be nearer the real one than the gap without.", "r²SCAN+rVV10 can choose the wrong magnetic order, or give one to a crystal that really has none."], "caution": "The crystal's structure or ground state is in some doubt; see the notes after the results.", "values": {"has_imaginary_modes": false, "highest_frequency_cm-1": 169, "optical_frequencies_at_gamma_cm-1": [26, 30, 31, 34, 36, 38, 39, 41, 41, 45, 46, 47, 48, 50, 51, 52, 56, 62, 63, 64, 65, 67, 69, 69, 70, 70, 72, 75, 78, 80, 82, 84, 86, 90, 91, 92, 92, 94, 96, 96, 96, 97, 98, 98, 99, 101, 101, 102, 104, 107, 109, 110, 111, 111, 111, 113, 113, 114, 115, 115, 116, 117, 119, 120, 122, 123, 126, 129, 129, 132, 134, 139, 141, 144, 144, 145, 147, 156, 157, 157, 163], "highest_longitudinal_frequency_at_gamma_cm-1": 167, "frequencies_at_zone_boundary_cm-1": {"q = (0, 0, 1/2)": [16, 16, 20, 20, 34, 34, 37, 37, 38, 38, 40, 40, 43, 43, 45, 45, 46, 46, 56, 56, 62, 62, 64, 64, 66, 66, 70, 70, 71, 71, 79, 79, 80, 80, 86, 86, 92, 92, 94, 94, 95, 95, 97, 97, 98, 98, 99, 99, 101, 101, 103, 103, 109, 109, 110, 110, 112, 112, 113, 113, 114, 114, 116, 116, 117, 117, 121, 121, 126, 126, 132, 132, 135, 135, 140, 140, 148, 148, 150, 150, 154, 154, 169, 169], "q = (1/2, 0, 0)": [19, 19, 21, 21, 34, 34, 35, 35, 38, 38, 39, 39, 41, 41, 48, 48, 52, 52, 53, 53, 64, 64, 67, 67, 67, 67, 68, 68, 70, 70, 72, 72, 78, 78, 86, 86, 91, 91, 93, 93, 96, 96, 97, 97, 99, 99, 99, 99, 100, 100, 102, 102, 110, 110, 111, 111, 111, 111, 115, 115, 115, 115, 116, 116, 120, 120, 124, 124, 124, 124, 131, 131, 134, 134, 138, 138, 145, 145, 151, 151, 159, 159, 161, 161], "q = (1/2, 0, 1/2)": [26, 26, 26, 26, 28, 28, 31, 31, 42, 42, 45, 45, 45, 45, 46, 46, 47, 47, 50, 50, 61, 61, 64, 64, 67, 67, 68, 68, 69, 69, 70, 70, 85, 85, 87, 87, 90, 90, 92, 92, 95, 95, 97, 97, 100, 100, 100, 100, 102, 102, 103, 103, 110, 110, 111, 111, 111, 111, 112, 112, 115, 115, 116, 116, 121, 121, 124, 124, 128, 128, 131, 131, 133, 133, 134, 134, 148, 148, 148, 148, 161, 161, 163, 163], "q = (1/2, 1/2, 0)": [46, 46, 46, 46, 52, 52, 52, 52, 55, 55, 55, 55, 58, 58, 58, 58, 62, 62, 62, 62, 66, 66, 66, 66, 70, 70, 70, 70, 74, 74, 74, 74, 87, 87, 87, 87, 88, 88, 88, 88, 98, 98, 98, 98, 105, 105, 105, 105, 110, 110, 110, 110, 115, 115, 115, 115, 117, 117, 117, 117, 119, 119, 119, 119, 121, 121, 121, 121, 127, 127, 127, 127, 129, 129, 129, 129, 138, 138, 138, 138, 146, 146, 146, 146], "q = (0, 1/2, 0)": [48, 48, 49, 49, 50, 50, 53, 53, 54, 54, 54, 54, 57, 57, 59, 59, 61, 61, 65, 65, 66, 66, 70, 70, 70, 70, 71, 71, 73, 73, 74, 74, 82, 82, 84, 84, 85, 85, 90, 90, 101, 101, 102, 102, 104, 104, 106, 106, 111, 111, 111, 111, 114, 114, 116, 116, 117, 117, 118, 118, 119, 119, 120, 120, 120, 120, 121, 121, 127, 127, 127, 127, 128, 128, 130, 130, 136, 136, 139, 139, 145, 145, 147, 147], "q = (0, 1/2, 1/2)": [48, 48, 49, 49, 51, 51, 52, 52, 53, 53, 55, 55, 56, 56, 58, 58, 60, 60, 65, 65, 66, 66, 69, 69, 70, 70, 72, 72, 73, 73, 75, 75, 80, 80, 84, 84, 86, 86, 90, 90, 102, 102, 103, 103, 105, 105, 106, 106, 109, 109, 110, 110, 115, 115, 115, 115, 117, 117, 118, 118, 119, 119, 120, 120, 121, 121, 122, 122, 126, 126, 127, 127, 127, 127, 131, 131, 136, 136, 140, 140, 145, 145, 147, 147], "q = (1/2, 1/2, 1/2)": [48, 48, 48, 48, 51, 51, 51, 51, 54, 54, 54, 54, 58, 58, 58, 58, 61, 61, 61, 61, 67, 67, 67, 67, 71, 71, 71, 71, 74, 74, 74, 74, 86, 86, 86, 86, 88, 88, 88, 88, 99, 99, 99, 99, 105, 105, 105, 105, 110, 110, 110, 110, 114, 114, 114, 114, 117, 117, 117, 117, 120, 120, 120, 120, 121, 121, 121, 121, 126, 126, 126, 126, 129, 129, 129, 129, 138, 138, 138, 138, 147, 147, 147, 147]}, "dispersion_cm-1": {"(ζ, 0, 0)": {"ζ = 0": [0, 0, 0, 26, 30, 31, 34, 36, 38, 39, 41, 41, 45, 46, 47, 47, 50, 51, 52, 56, 62, 63, 64, 65, 67, 69, 69, 69, 71, 72, 75, 78, 82, 84, 86, 86, 90, 91, 92, 93, 94, 96, 97, 97, 97, 97, 98, 99, 101, 101, 102, 104, 109, 110, 110, 111, 111, 111, 113, 113, 114, 115, 115, 116, 117, 119, 120, 122, 123, 126, 129, 132, 134, 139, 140, 143, 144, 145, 147, 153, 156, 157, 159, 163], "ζ = 1/4*": [9, 11, 19, 26, 29, 30, 33, 37, 37, 38, 40, 40, 44, 47, 47, 49, 50, 51, 52, 56, 60, 64, 64, 65, 66, 69, 70, 70, 70, 71, 73, 78, 81, 82, 83, 86, 91, 91, 92, 95, 95, 96, 96, 97, 97, 97, 98, 100, 101, 102, 102, 103, 109, 109, 110, 111, 112, 112, 114, 114, 115, 115, 115, 116, 118, 119, 121, 122, 124, 126, 129, 131, 135, 137, 138, 141, 145, 145, 148, 153, 157, 158, 159, 162], "ζ = 1/2": [19, 19, 21, 21, 34, 34, 35, 35, 38, 38, 39, 39, 41, 41, 48, 48, 52, 52, 53, 53, 64, 64, 67, 67, 67, 67, 68, 68, 70, 70, 72, 72, 78, 78, 86, 86, 91, 91, 93, 93, 96, 96, 97, 97, 99, 99, 99, 99, 100, 100, 102, 102, 110, 110, 111, 111, 111, 111, 115, 115, 115, 115, 116, 116, 120, 120, 124, 124, 124, 124, 131, 131, 134, 134, 138, 138, 145, 145, 151, 151, 159, 159, 161, 161]}, "(0, ζ, 0)": {"ζ = 0": [0, 0, 0, 26, 30, 31, 34, 36, 38, 39, 41, 41, 45, 46, 47, 47, 50, 51, 52, 56, 62, 63, 64, 65, 67, 69, 69, 69, 71, 72, 75, 78, 80, 82, 84, 86, 90, 91, 92, 92, 94, 96, 96, 97, 97, 97, 98, 99, 101, 101, 102, 104, 107, 109, 110, 111, 111, 113, 113, 114, 115, 115, 116, 117, 119, 120, 122, 123, 126, 129, 129, 132, 134, 139, 141, 144, 144, 145, 147, 154, 156, 157, 157, 163], "ζ = 1/4*": [33, 37, 38, 41, 42, 46, 46, 47, 48, 50, 52, 53, 53, 54, 56, 58, 59, 62, 63, 64, 64, 65, 65, 69, 70, 71, 75, 76, 77, 79, 81, 82, 82, 84, 84, 85, 85, 90, 91, 92, 92, 92, 92, 93, 97, 99, 101, 101, 102, 104, 105, 106, 106, 109, 111, 112, 113, 114, 117, 118, 119, 121, 122, 123, 124, 124, 124, 124, 125, 128, 128, 130, 134, 135, 136, 137, 138, 141, 141, 143, 143, 144, 148, 152], "ζ = 1/2": [48, 48, 49, 49, 50, 50, 53, 53, 54, 54, 54, 54, 57, 57, 59, 59, 61, 61, 65, 65, 66, 66, 70, 70, 70, 70, 71, 71, 73, 73, 74, 74, 82, 82, 84, 84, 85, 85, 90, 90, 101, 101, 102, 102, 104, 104, 106, 106, 111, 111, 111, 111, 114, 114, 116, 116, 117, 117, 118, 118, 119, 119, 120, 120, 120, 120, 121, 121, 127, 127, 127, 127, 128, 128, 130, 130, 136, 136, 139, 139, 145, 145, 147, 147]}, "(0, 0, ζ)": {"ζ = 0": [0, 0, 0, 26, 30, 31, 34, 36, 38, 39, 41, 41, 45, 46, 47, 47, 50, 51, 52, 56, 62, 63, 64, 65, 67, 69, 69, 69, 71, 72, 75, 78, 80, 82, 84, 86, 90, 91, 92, 92, 94, 96, 96, 97, 97, 98, 99, 101, 101, 102, 102, 104, 107, 109, 110, 111, 111, 111, 113, 114, 114, 115, 115, 116, 117, 119, 120, 123, 124, 129, 129, 130, 134, 139, 141, 144, 144, 145, 147, 147, 156, 157, 163, 167], "ζ = 1/4*": [8, 10, 18, 22, 28, 32, 35, 36, 37, 40, 42, 43, 45, 45, 46, 46, 47, 49, 51, 58, 61, 62, 63, 64, 64, 68, 70, 71, 72, 74, 76, 79, 81, 81, 85, 86, 90, 92, 93, 93, 94, 95, 97, 97, 97, 98, 100, 100, 101, 101, 103, 104, 107, 109, 110, 110, 111, 111, 112, 114, 114, 115, 115, 116, 117, 118, 120, 122, 125, 128, 129, 132, 135, 137, 139, 143, 146, 147, 148, 150, 154, 156, 166, 168], "ζ = 1/2": [16, 16, 20, 20, 34, 34, 37, 37, 38, 38, 40, 40, 43, 43, 45, 45, 46, 46, 56, 56, 62, 62, 64, 64, 66, 66, 70, 70, 71, 71, 79, 79, 80, 80, 86, 86, 92, 92, 94, 94, 95, 95, 97, 97, 98, 98, 99, 99, 101, 101, 103, 103, 109, 109, 110, 110, 112, 112, 113, 113, 114, 114, 116, 116, 117, 117, 121, 121, 126, 126, 132, 132, 135, 135, 140, 140, 148, 148, 150, 150, 154, 154, 169, 169]}}, "density_of_states": {"bin_width_cm-1": 10, "percent_of_modes": [0, 0, 1, 3, 7, 9, 10, 7, 8, 8, 10, 11, 11, 7, 5, 2, 0]}, "mean_frequency_cm-1": 93, "mean_frequency_by_element_cm-1": {"Ba": 78, "Gd": 95, "Te": 95}, "debye_temperature_of_the_mean_frequency_K": 178, "widest_gap_cm-1": 0, "zero_point_energy_meV_per_atom": 17.3, "vibrational_free_energy_meV_per_atom": {"50 K": 16, "100 K": 8, "200 K": -24, "298 K": -67, "600 K": -245, "1000 K": -540}, "vibrational_entropy_J_per_K_mol_atoms": {"50 K": 9.0, "100 K": 21.6, "200 K": 37.5, "298 K": 47.1, "600 K": 64.4, "1000 K": 77.1}, "isochoric_heat_capacity_J_per_K_mol_atoms": {"50 K": 14.4, "100 K": 21.3, "200 K": 23.9, "298 K": 24.5, "600 K": 24.8, "1000 K": 24.9}, "isochoric_specific_heat_at_298_K_J_per_g_K": 0.178, "mean_on_site_force_constant_N_per_m": {"Ba": 53, "Gd": 98, "Te": 76}, "rms_displacement_along_one_axis_at_298_K_Å": {"Ba": 0.112, "Gd": 0.104, "Te": 0.106}, "rms_displacement_along_one_axis_at_0_K_Å": {"Ba": 0.042, "Gd": 0.038, "Te": 0.04}, "rms_displacement_by_axis_at_298_K_Å": {"Ba": {"a": 0.119, "b": 0.102, "c": 0.115}, "Gd": {"a": 0.11, "b": 0.098, "c": 0.103}, "Te": {"a": 0.108, "b": 0.101, "c": 0.108}}}, "structure": {"cell": {"a": 13.74, "b": 4.492, "c": 16.298}, "sites": [["Ba", "4c", 0.2396, 0.25, 0.1683], ["Gd", "4c", 0.0616, 0.25, 0.3908], ["Gd", "4c", 0.081, 0.25, 0.9031], ["Te", "4c", 0.0901, 0.25, 0.5777], ["Te", "4c", 0.2944, 0.25, 0.8355], ["Te", "4c", 0.3708, 0.25, 0.5288], ["Te", "4c", 0.4742, 0.25, 0.2838]], "relaxed_in": "r²SCAN+rVV10", "starting_structure": "a measured one from the Crystallography Open Database"}, "ground_state": {"method": "r²SCAN+rVV10", "program": "dft", "energy_above_hull_meV_per_atom": 0, "magnetic_order": "antiferromagnetic", "kind_of_order_is_decided_in_this_method": false}, "notes_on_the_results": {"notes": ["The zone's boundary is listed only where a wave doubles the cell. The softest mode there has 53% of its kinetic energy on Te, 34% on Gd and 13% on Ba, and moves the atoms mostly along a.", "The spectrum has no gap wider than 6 cm⁻¹.", "The forces are those of its calculated antiferromagnetic order at 0 K.", "The remaining notes are on the crystal's structure and ground state.", "The magnetic order is undecided, since the lowest states are too close to rank with confidence.", "The gap depends on the order: in r²SCAN+rVV10 and on the same k-points, another state, with a net moment of 3.5 μB per formula unit, has a gap that is 0.06 eV narrower.", "The ground state's band edges weren't searched for again with spin–orbit coupling, so its gap with that may be too wide."]}, "run_times": {"this_property": ["r²SCAN+rVV10 single point, 115 runs (spin-polarised): from 78 s (28 atoms, 32 k-points) to 9.3 min (56 atoms, 16 k-points) on 16 vCPUs, summing to 9.7 h.", "PBEsol single point (28 atoms, 12 k-points, spin-polarised): 77 s on 4 vCPUs (Intel Xeon).", "PBEsol single point, 2 runs (28 atoms, spin-polarised): 44 s (48 k-points) and 57 s (60 k-points) on 16 vCPUs.", "PBEsol relaxation (28 atoms, 24 k-points, spin-polarised, 7 steps): 2.9 min on 16 vCPUs (Intel Xeon).", "PBEsol single point with band energies, 2 runs (28 atoms, 60 k-points, spin-polarised): 2.4 min (bands at 17 k-points) and 4.0 min (bands at 52 k-points) on 16 vCPUs (Intel Xeon).", "PBEsol DFPT permittivity and Born charges with their ground state (28 atoms, 60 k-points, further k-points of its own for the field's response, spin-polarised): 16 min on 16 vCPUs (Intel Xeon).", "phonopy, phonon spectrum and thermal properties from given force constants (28 atoms): 8 s on 4 vCPUs (Intel Xeon).", "phonopy, phonon density of states from given force constants (28 atoms): 2 s on 4 vCPUs (Intel Xeon).", "phonopy, phonon dispersion from given force constants (28 atoms): 2 s on 4 vCPUs (Intel Xeon).", "Together these used 162 vCPU-hours."]}}